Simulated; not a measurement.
{"conductor": "CoSi (B20)", "boundary": "Σ13 (320) twin boundary", "disorientation_deg": 67.4, "series": ["The resistance of grain boundaries in CoSi (B20): twins by 180° on planes through [001]", "The resistance of the Σ13 (320) twin boundary in cubic conductors"], "method": "Landauer transmission at zero bias between two semi-infinite perfect crystals, from plane-wave PAW DFT in our DFT code, in r²SCAN, PBEsol and LDA, all on one structure. The junction's potential comes from a slab of 460 atoms, with about 25 Å or more of each crystal, k-points that span 38 Å or more, Fermi–Dirac occupations at 300 K and no search for lower electronic states. Each crystal's potential comes from a bulk run of its own. The plane waves fade out smoothly around 510 eV in r²SCAN, 390 eV in PBEsol and 510 eV in LDA. The conductance per area, G, is averaged over the electrons' energies at 300 K, with the atoms at rest, and is summed over 1,109 inequivalent k-points in r²SCAN, which the program refined. With G₁ and G₂ the perfect crystals' ballistic conductances, the specific resistance is 1/G − (1/G₁ + 1/G₂)/2, a formula that takes the arriving electrons' directions to be randomised. G is both spins' sum, as if they mixed freely in the crystals. 1 fΩ m² is 10⁻¹⁵ Ω m². In r²SCAN, PBEsol and LDA we left out the program's second self-consistent run, at 300 K and on refined k-points.", "structure_found_by": "The clean boundary is flat, ordered and at 0 K. 3,957 trials on interatomic potentials, ranked by the learned potential PET-MAD, proposed its forms, at the crystal's own composition. r²SCAN relaxed the best in a periodic bicrystal, whose boundaries are about 14 Å apart, and this is the lowest that ended soundly, or the simplest that ties with it. It was then set between two perfect crystals at r²SCAN's lattice, which were held at the offset of that bicrystal's grains, and r²SCAN relaxed the 20 Å between them again, in a slab with about 7 Å or more of each.", "tests": "On 15 ordered grain boundaries in 11 conductors, 25 Å of each crystal in the slab changed the resistance by at most 0.5%. Relaxing a region about 10 Å thicker around each of those boundaries changed its resistance by at most 2%. As a second code, SIESTA with TBtrans repeated 200 of our smaller ordered boundaries in PBEsol, on the same structures and by the same formula. Of those, 95 had a guest, and 183 were drawn at random. It gave no result on 2 more. Our DFT code's whole resistance differed from SIESTA's by a median 1.3%, and by at most 20%.", "lab_check": "We found no usable measurement of the resistance of a boundary or fault in such a compound. On elemental metals' clean boundaries this method missed its lab check, as in earlier studies, since real polycrystals resisted up to several times as much.", "doubts": ["Some of these results are doubtful; see the notes after them."], "results": {"r²SCAN": {"specific_resistance_fOhm_m2": 67.6, "conductance_per_fOhm_m2": 0.01209, "perfect_crystal's_ballistic_conductance_per_fOhm_m2": 0.0661, "percent_of_channels_reflected": 81.7, "specific_resistance_by_spin_fOhm_m2": {"up": 188, "down": 100}, "program's_estimate_of_the_k_sum's_error_in_the_conductance_percent": 1.0}, "PBEsol": {"specific_resistance_fOhm_m2": 47.6, "conductance_per_fOhm_m2": 0.01643, "perfect_crystal's_ballistic_conductance_per_fOhm_m2": 0.0754, "percent_of_channels_reflected": 78.2, "specific_resistance_by_spin_fOhm_m2": {"up": 94.1, "down": 94.1}, "program's_estimate_of_the_k_sum's_error_in_the_conductance_percent": 1.0}, "LDA": {"specific_resistance_fOhm_m2": 45.2, "conductance_per_fOhm_m2": 0.01727, "perfect_crystal's_ballistic_conductance_per_fOhm_m2": 0.0785, "percent_of_channels_reflected": 78.0, "specific_resistance_by_spin_fOhm_m2": {"up": 90.7, "down": 90.7}, "program's_estimate_of_the_k_sum's_error_in_the_conductance_percent": 1.0}}, "range_across_methods_as_percent_of_their_mean": 42.0, "resistivity_that_one_such_boundary_across_a_line_every_10_nm_would_add_uOhm_cm": {"r²SCAN": 676, "PBEsol": 476, "LDA": 452}, "copper_calculated_likewise": {"boundary": "Σ5 (210)[001] symmetric tilt boundary", "specific_resistance_fOhm_m2": {"r²SCAN": 0.142, "PBEsol": 0.14, "LAK": 0.146}, "this_boundary's_over_that": {"r²SCAN": 480, "PBEsol": 340}}, "the_boundary": {"about": "In r²SCAN, for the clean boundary in the periodic bicrystal. A bond joins unlike atoms within 2.99 Å. An atom is disturbed if its neighbours lie, as a root mean square, over a tenth of the shortest bond from their places in either grain.", "lattice_constants_A": [4.382, 4.382, 4.382], "energy_J_m2": 1.446, "excess_volume_A3_per_A2": 0.27, "repeat's_area_A2": 69.2, "the_boundary's_plane_is": "no mirror or glide plane", "disturbed_atoms_per_nm2": 43.3, "net_bonds_missing_per_nm2": 14.4, "shortest_distances_A": {"bicrystal": {"Co–Co": 2.57, "Co–Si": 2.15, "Si–Si": 2.38}, "bulk": {"Co–Co": 2.7, "Co–Si": 2.29, "Si–Si": 2.71}}}, "its_electrons": {"method": "r²SCAN", "percent_reflected_at_0.15_eV_below_the_Fermi_level_at_it_and_0.15_eV_above": [96, 67, 57], "least_and_most_Bader_charge_e": {"between_the_crystals": {"Co": [-1.1, -0.31], "Si": [0.45, 0.69]}, "in_the_lower_crystal": {"Co": -0.53, "Si": 0.53}}, "least_and_most_moment_muB": {"Co": [-0.26, 0.51], "Si": [-0.01, 0.01]}}, "structure": {"repeat_in_the_plane_A": [[4.3824, 0.0, 0.0], [0.0, 15.8009, 0.0]], "lower_crystal": {"fills_the_heights_below_A": 3.469, "vectors_A": [[4.3824, 0.0, 0.0], [0.0, 15.8009, 0.0], [0.0, 6.0773, 1.2155]], "atoms_A": [["Co", -0.502, 5.596, 2.537], ["Co", 1.689, 3.52, 5.021], ["Co", 0.412, 5.496, 6.337], ["Co", 2.604, 6.051, 4.868], ["Si", 2.557, 4.748, 6.779], ["Si", 0.365, 6.799, 4.425], ["Si", 1.736, 4.901, 3.057], ["Si", -0.455, 4.215, 4.5]]}, "atoms_between_A": [["Co", 2.604, 15.777, 3.65], ["Co", 3.879, 11.671, 3.752], ["Co", 1.69, 13.239, 3.803], ["Co", 0.411, 9.14, 3.911], ["Si", 1.735, 10.975, 4.276], ["Si", 2.556, 8.392, 4.353], ["Si", 0.365, 6.798, 4.43], ["Si", 3.926, 4.218, 4.502], ["Co", 2.602, 6.052, 4.876], ["Co", 3.881, 1.954, 4.967], ["Co", 1.687, 3.524, 5.024], ["Co", 0.414, 15.217, 5.116], ["Si", 1.736, 1.257, 5.482], ["Si", 2.558, 14.469, 5.553], ["Si", 0.366, 12.87, 5.636], ["Si", 3.926, 10.29, 5.72], ["Co", 2.603, 12.123, 6.085], ["Co", 3.879, 8.026, 6.196], ["Co", 1.688, 9.596, 6.247], ["Co", 0.41, 5.496, 6.35], ["Si", 1.734, 7.333, 6.713], ["Si", 2.557, 4.75, 6.788], ["Si", 0.365, 3.157, 6.859], ["Si", 3.927, 0.57, 6.917], ["Co", 2.605, 2.412, 7.298], ["Co", 3.881, 14.1, 7.385], ["Co", 1.693, 15.675, 7.436], ["Co", 0.407, 11.568, 7.558], ["Si", 1.735, 13.406, 7.896], ["Si", 2.562, 10.826, 8.009], ["Si", 0.363, 9.245, 8.087], ["Si", 3.92, 6.646, 8.151], ["Co", 2.601, 8.494, 8.528], ["Co", 3.877, 4.376, 8.646], ["Co", 1.682, 5.943, 8.689], ["Co", 0.414, 1.848, 8.761], ["Si", 1.74, 3.678, 9.145], ["Si", 2.564, 1.099, 9.192], ["Si", 0.361, 15.305, 9.248], ["Si", 3.93, 12.718, 9.369], ["Co", 2.607, 14.548, 9.697], ["Co", 1.692, 12.025, 9.866], ["Co", 3.889, 10.475, 9.883], ["Co", 0.423, 7.934, 9.989], ["Si", 2.542, 7.196, 10.402], ["Si", 1.738, 9.795, 10.422], ["Si", 0.315, 5.54, 10.517], ["Si", 3.958, 2.997, 10.6], ["Co", 2.571, 4.818, 11.026], ["Co", 3.901, 0.74, 11.017], ["Co", 1.706, 2.287, 11.08], ["Co", 0.46, 14.037, 11.164], ["Si", 1.746, 0.037, 11.514], ["Si", 2.518, 13.232, 11.609], ["Si", 3.909, 9.087, 11.722], ["Si", 0.495, 11.696, 11.84], ["Co", 3.758, 6.866, 12.216], ["Co", 2.65, 10.892, 12.353], ["Co", 1.664, 8.428, 12.397], ["Co", 0.467, 4.157, 12.523], ["Si", 1.462, 6.202, 12.592], ["Si", 2.699, 3.274, 12.835], ["Si", 3.919, 15.162, 12.917], ["Si", 0.476, 1.875, 13.038], ["Co", 3.839, 12.995, 13.295], ["Co", 2.659, 1.082, 13.332], ["Co", 3.915, 8.983, 13.938], ["Co", 2.735, 5.094, 13.975], ["Si", 1.715, 9.775, 14.232], ["Si", 2.654, 7.261, 14.353], ["Si", 3.875, 11.174, 14.435], ["Si", 0.729, 14.102, 14.678], ["Co", 1.724, 12.058, 14.747], ["Co", 0.527, 0.527, 14.873], ["Co", 3.923, 2.992, 14.917], ["Co", 2.816, 14.767, 15.055], ["Si", 1.696, 3.795, 15.431], ["Si", 2.664, 1.187, 15.548], ["Si", 4.056, 5.332, 15.661], ["Si", 0.446, 7.938, 15.756], ["Co", 1.731, 6.136, 16.107], ["Co", 0.485, 10.188, 16.19], ["Co", 2.672, 8.64, 16.253], ["Co", 4.003, 12.718, 16.244], ["Si", 2.616, 10.898, 16.67], ["Si", 1.876, 13.441, 16.753], ["Si", 0.453, 1.895, 16.848], ["Si", 4.032, 15.097, 16.868], ["Co", 1.768, 0.034, 17.282], ["Co", 2.684, 2.575, 17.387], ["Co", 0.499, 4.125, 17.404], ["Co", 3.966, 6.648, 17.573], ["Si", 2.643, 4.818, 17.901], ["Si", 1.831, 7.404, 18.022], ["Si", 4.01, 9.0, 18.078], ["Si", 0.451, 11.579, 18.125], ["Co", 1.777, 9.748, 18.509], ["Co", 0.509, 13.843, 18.581], ["Co", 2.697, 12.276, 18.625], ["Co", 3.972, 0.594, 18.742], ["Si", 2.653, 14.547, 19.119], ["Si", 1.828, 1.345, 19.184], ["Si", 4.012, 2.926, 19.261], ["Si", 0.457, 5.505, 19.374], ["Co", 1.785, 3.667, 19.712], ["Co", 0.499, 7.774, 19.834], ["Co", 2.693, 6.2, 19.885], ["Co", 3.968, 10.313, 19.972], ["Si", 2.646, 8.471, 20.353], ["Si", 1.827, 11.057, 20.412], ["Si", 4.017, 12.65, 20.482], ["Si", 0.457, 15.234, 20.557], ["Co", 1.781, 13.396, 20.92], ["Co", 0.503, 1.696, 21.023], ["Co", 2.695, 0.126, 21.074], ["Co", 3.97, 4.222, 21.186], ["Si", 2.647, 2.389, 21.55], ["Si", 1.825, 4.969, 21.634], ["Si", 4.016, 6.569, 21.717], ["Si", 0.455, 9.158, 21.788], ["Co", 1.778, 7.316, 22.154], ["Co", 0.504, 11.424, 22.246], ["Co", 2.693, 9.854, 22.303], ["Co", 3.972, 13.952, 22.394], ["Si", 2.648, 12.118, 22.769], ["Si", 1.826, 14.698, 22.84], ["Si", 4.018, 0.491, 22.917], ["Si", 0.456, 3.074, 22.994], ["Co", 1.78, 1.24, 23.359], ["Co", 0.502, 5.339, 23.467], ["Co", 2.694, 3.77, 23.518], ["Co", 3.97, 7.876, 23.62]], "upper_crystal": {"fills_the_heights_above_A": 23.802, "vectors_A": [[-4.3824, 0.0, 0.0], [0.0, -15.8009, 0.0], [0.0, -6.0773, 1.2155]], "atoms_A": [["Co", 4.885, 10.205, 16.172], ["Co", 2.693, 12.281, 18.656], ["Co", 3.97, 10.305, 19.972], ["Co", 1.779, 9.75, 18.503], ["Si", 1.826, 11.053, 20.414], ["Si", 4.017, 9.002, 18.061], ["Si", 2.646, 10.9, 16.692], ["Si", 4.837, 11.586, 18.135]]}}, "notes_on_the_results": {"doubts": ["In r²SCAN, PBEsol and LDA: a crystal has few channels. ", "In r²SCAN: the program warned of cutoff below recommended.", "In PBEsol and LDA: the program warned of lost moment."]}, "run_times": ["r²SCAN relaxation between two leads, in our DFT code (228 atoms): 81 s on one H100.", "transmission in our DFT code, with no result as it ran out of memory, 4 runs: 333 to 756 s each on one H100.", "r²SCAN transmission in our DFT code, in which at least one calculation stopped for want of memory, 2 runs: 374 to 489 s each on 32 vCPUs (AMD EPYC).", "PBEsol transmission in our DFT code, 2 runs (460 atoms): 3,070 to 6,123 s each on one H100.", "LDA transmission in our DFT code, in which at least one calculation stopped for want of memory, 2 runs: 326 to 439 s each on 32 vCPUs (AMD EPYC).", "r²SCAN transmission in our DFT code (460 atoms): 3,985 s on one H100.", "LDA transmission in our DFT code (460 atoms): 2,723 s on one H100."]}